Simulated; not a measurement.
{"formula": "Pd5Ge", "space_group": "C2/m", "property": "electric field gradients and quadrupole couplings", "method": {"name": "r²SCAN", "program": "our DFT code", "known_error": "In our tests on 74 crystals, 83 quadrupole couplings of various elements lay typically 10% from the measured ones, and within 25% four times in five, though small ones can be far off."}, "notes": ["The gradients are for atoms at rest. Vzz is the tensor's principal value of largest size. A coupling is the size of eQVzz/h, for the isotope's tabulated quadrupole moment Q (Stone, IAEA, INDC(NDS)-0833, 2021). A site's number counts its element's sites in the structure's order."], "caution": "Some of these results are doubtful; see the notes after them.", "structure": {"cell": {"a": 9.028, "b": 4.262, "c": 5.405, "beta": 120.54}, "sites": [["Pd", "2a", 0, 0, 0], ["Pd", "4i", 0.309, 0, 0.6758], ["Pd", "4i", 0.3573, 0, 0.2086], ["Ge", "2c", 0, 0, 0.5]], "relaxed_in": "r²SCAN", "starting_structure": "a calculated one from the Alexandria database"}, "values": {"sites": {"Pd1": {"Vzz_1e21_V_per_m2": 4.68, "asymmetry": 0.1, "isotope": "105Pd", "quadrupole_coupling_size_MHz": 74.7, "highest_NQR_line_MHz": 22.4}, "Pd2": {"Vzz_1e21_V_per_m2": 3.53, "asymmetry": 0.22, "isotope": "105Pd", "quadrupole_coupling_size_MHz": 56.4, "highest_NQR_line_MHz": 16.8}, "Pd3": {"Vzz_1e21_V_per_m2": -3.22, "asymmetry": 0.74, "isotope": "105Pd", "quadrupole_coupling_size_MHz": 51.4, "highest_NQR_line_MHz": 14.2}, "Ge": {"Vzz_1e21_V_per_m2": -6.35, "asymmetry": 0.88, "Vzz_axis": "at 14° to its shortest bond (to Pd)", "isotope": "73Ge", "quadrupole_coupling_size_MHz": 30.1, "highest_NQR_line_MHz": 4.69}}}, "ground_state": {"method": "r²SCAN", "program": "our DFT code", "energy_above_hull_meV_per_atom": 38, "magnetic_order": "none"}, "notes_on_the_results": {"notes": ["By Löwdin's projections, Ge's p orbital along the axis of Vzz holds 0.92 electrons, and the two across it 0.88 each on average. These counts move charge from anions to cations, so they compare only between sites with like neighbours, and to about 0.03 electron. In our tests an imbalance of under 0.2 electron followed the gradient poorly.", "The gradient at Pd1, Pd2 and Pd3 is what is left of large parts that cancel. In our repeats of gradients over 0.3 × 10²¹ V/m² that passed our other checks, our DFT code's and VASP's sizes differed by over a quarter at 3 of 36 sites of Pd and 12 of 55 of Pt.", "At Pd1, Pd2 and Pd3, a coarser mesh of k-points may change the gradient by up to a quarter, or by 0.04 × 10²¹ V/m² where it is small.", "Where the asymmetry is near 1, Vzz's sign and axis say little.", "The remaining notes are on the crystal's structure and ground state.", "The crystal lies 38 meV per atom above another structure of this formula, one from the Materials Project in space group C2/m too but with its atoms arranged differently."]}, "run_times": {"this_property": ["Our DFT code, r²SCAN single point with electric field gradients, 2 runs (6 atoms): 19 s (2,160 k-points) and 36 s (4,500 k-points) on 16 vCPUs (AMD EPYC).", "Our DFT code, r²SCAN single point (6 atoms, 972 k-points): 38 s on 4 vCPUs (AMD EPYC).", "Together these used 17 vCPU-minutes."]}}